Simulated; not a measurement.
{"formula": "TaMn2Pt", "space_group": "P4/mmm", "property": "magnetic ground state among collinear orders", "method": {"name": "r²SCAN", "program": "dft", "known_error": "On metals of V to Ni other than oxides and halides in our tests, it told rightly whether a magnet has a net moment or is an antiferromagnet in 82 of 96, made strong magnets' net moments 14% too large on average, and gave moments to 13 of 22 that have no magnetic order. Its competing phases and elements may have used any of our builds. Put on one zero, their energies agreed within 0.13 meV per atom in nine of ten, but about one magnetic run in fifty ended in another state."}, "notes": ["The moments are spins alone, and a site's is that within a sphere whose radius is about 0.4 of its atom's shortest bond.", "The values with spin–orbit coupling rest on a further run, with no atom moved and the spins started along c. All the others leave it out.", "Moments that are too large can reverse the polarisation's sign, as they do in iron.", "In our tests r²SCAN made most magnetic metals' net moments too large, a few by over half. A weak moment can be several times too large, and even a large one may not be real.", "The magnetic orders were compared without spin–orbit coupling, which is strong on Ta, and can change which is lowest.", "r²SCAN's large moments on Mn made several metals' volumes over 5% too large in our tests."], "caution": "Some of these results are doubtful; see the notes after them.", "values": {"magnetic_order": "ferrimagnetic", "kind_of_order_is_decided_in_this_method": true, "net_moment_μB_per_formula_unit": 4.92, "magnetisation_T": 0.98, "site_moments_μB": {"Ta": -0.9, "Mn": 3.12, "Pt": 0.09}, "spin_polarisation_at_fermi_level_percent": -70, "with_spin_orbit": {"sizes_of_spin_moments_μB": {"Ta": 0.88, "Mn": 3.13}, "net_spin_moment_μB_per_formula_unit": 4.97}, "without_it_on_the_same_k_points": {"sizes_of_spin_moments_μB": {"Ta": 0.91, "Mn": 3.12}, "net_spin_moment_μB_per_formula_unit": 4.91}, "list_of_orders": [{"order": "parallel spins on Mn with Ta opposed", "energy_meV_per_magnetic_atom": 0}, {"order": "spins opposed in 1/4 of the Mn–Mn pairs at 2.87 Å, none at 3.57 Å and half at 4.06 Å", "energy_meV_per_magnetic_atom": 125}, {"order": "spins opposed in half of the Mn–Mn pairs at 2.87 Å, none at 3.57 Å and half at 4.06 Å", "energy_meV_per_magnetic_atom": 125}, {"order": "spins opposed in all of the Mn–Mn pairs at 2.87 Å, none at 3.57 Å and none at 4.06 Å", "energy_meV_per_magnetic_atom": 149}]}, "structure": {"cell": {"a": 4.058, "c": 3.565}, "sites": [["Ta", "1a", 0, 0, 0], ["Mn", "2e", 0, 0.5, 0.5], ["Pt", "1c", 0.5, 0.5, 0]], "relaxed_in": "r²SCAN", "starting_structure": "a calculated one from the Alexandria database"}, "ground_state": {"method": "r²SCAN", "program": "dft", "energy_above_hull_meV_per_atom": 98}, "notes_on_the_results": {"notes": ["By their coarse meshes of k-points, the list's energies can be several meV off.", "The polarisation is averaged over about 0.1 eV, and is negative since it favours the minority spin.", "This is the lowest state found from 11 collinear starts. The list's distances and energies, per Mn, are from rougher runs with fewer k-points, on the structure relaxed from parallel spins. With the two compared states relaxed and with the full k-points, the best other state whose large spins aren't parallel (spins opposed in all of the pairs at 2.87 Å, none at 3.57 Å and none at 4.06 Å) lies 111 meV per Mn higher. The list leaves out further states, from +189 up.", "The best other state, which lay at +149 meV per Mn in the rougher runs, has relaxed into a structure that differs from the ground state's by a strain of up to 5.0%. A start with parallel spins that is relaxed from there reaches no clearly lower form."]}}